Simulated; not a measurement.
{"formula": "Ba4SrSn3O12", "space_group": "Im-3m", "property": "optical response and colour of a metal", "method": {"name": "r²SCAN", "program": "dft", "known_error": "In our tests on 21 metals, its reflectance near 633 nm missed the measured one by 4 percentage points in the median, but by 19 to 28 in copper, TiN and AuAl₂, and in an earlier test by 38 in VN."}, "notes": ["The spectrum is that of independent particles, without local fields or spin–orbit coupling. The free electrons' damping isn't calculated, but taken as 0.1 eV. The transitions between bands are smeared by 0.1 eV, and their lifetimes, which would smooth peaks and dips, are left out.", "A reflectance is a flat surface's at normal incidence, and the colour is that of its mirror reflection in daylight. They and ε are means over polarisations. The film is free-standing and has that mean ε, and the sunlight is AM1.5G. The sphere is far smaller than the wavelength, and a value for a range is a mean over photon energy.", "These are the figures of the magnetic order that is given, and can change much with that order. The plasma energy and colour can be far off if the moments are false.", "The lowest plasmon is taken as the first energy at which ε₁ rises through zero with an ε₂ under 2, or under 5 if that zero is sharp. The strongest peak of energy loss can lie far higher.", "The remaining notes are on the crystal's structure and ground state.", "r²SCAN can give a metal moments that are too large, or that the real one lacks, and can choose the wrong order."], "caution": "The crystal's structure or ground state is in some doubt; see the notes after the results.", "values": {"unscreened_plasma_energy_of_free_electrons_eV": 1.31, "lowest_plasmon_eV": 1.07, "interband_onset_eV": null, "width_of_clear_window_above_plasmon_eV": 0.0, "reflectance_percent": {"450 nm": 8, "550 nm": 6, "633 nm": 5, "650 nm": 5}, "permittivity_at_633_nm": {"ε1": 2.5, "ε2": 0.47}, "interband_ε2": {"0.5 eV": 7.2, "0.75 eV": 3.1, "1 eV": 1.3, "1.25 eV": 0.82, "1.5 eV": 0.86, "2 eV": 0.44, "3 eV": 0.14, "5 eV": 0.71}, "colour_CIELAB": {"L*": 30, "a*": 0, "b*": -8, "C*": 8}, "sunlight_absorbed_by_an_opaque_piece_percent": 86, "daylight_through_a_10_nm_film_percent": 96, "absorption_of_a_small_sphere_in_water_um2_per_um3": {"400 to 700 nm": 1.5, "700 to 1350 nm": 7.2}, "mean_interband_ε2_from_800_to_2500_nm": 2.2}, "structure": {"cell": {"a": 8.549}, "sites": [["Ba", "8c", 0.25, 0.25, 0.25], ["Sr", "2a", 0, 0, 0], ["Sn", "6b", 0, 0.5, 0.5], ["O", "12d", 0.25, 0, 0.5], ["O", "12e", 0.2718, 0, 0]], "relaxed_in": "r²SCAN", "starting_structure": "a calculated one from the Alexandria database"}, "ground_state": {"method": "r²SCAN", "program": "dft", "energy_above_hull_meV_per_atom": 126, "magnetic_order": "ferromagnetic", "kind_of_order_is_decided_in_this_method": false}, "notes_on_the_results": {"notes": ["With the transitions between bands, the lowest plasmon lies at 1.07 eV, where the mean ε₁ rises through zero and ε₂, with the free electrons' part, is 1.3.", "The mean ε₂ of the transitions between bands is already over 1 at 0.3 eV, the lowest energy that is looked at, so no onset is given. But it falls under 1 higher up. Counting only energies below 5 eV, it stays there longest from 1.20 eV, and that stretch ends at 5.42 eV. It is over 1 at the plasmon, so no clear window, in which it would stay under 1, opens there.", "Between 0.5 and 5 eV, a small sphere of it in water absorbs with its most prominent peak at 0.84 eV, where its cross-section for each volume is 36 μm² per μm³ and ε is −2.7 + 2.2i. The sphere's plasmon needs ε₁ near −3.5 and a small ε₂.", "The remaining notes are on the crystal's structure and ground state.", "The magnetic order is undecided, since the lowest states are too close to rank with confidence.", "The ground state's Fermi level lies about 0.3 eV below a gap of about 3.6 eV, with 2 holes between them for every 20 atoms. The crystal's carriers and moments are those of holes in its anions' p bands. A functional without exact exchange spreads such holes too far, and so can a hybrid on the same symmetric structure. A real crystal would probably trap them, on single anions or in bonds between two, and not be a magnetic metal."]}, "run_times": {"this_property": ["r²SCAN single point with independent-particle optics (20 atoms, 256 k-points, 202 bands, k·p interpolation between the k-points, spin-polarised): 78 s on 16 vCPUs (Intel Xeon)."]}}